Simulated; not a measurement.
{"formula": "RaFeBr4", "space_group": "I4_122", "property": "magnetic ground state among collinear orders", "method": {"name": "r²SCAN+U+rVV10 (U = 2.5 eV on Fe)", "program": "dft", "known_error": "On oxides and halides with a U in our tests, it told rightly whether a magnet has a net moment or is an antiferromagnet in 158 of 184, missed measured ordered moments by 0.3 μB on average, and gave an order to 10 of 11 that really have none."}, "notes": ["The moments are spins alone, and a site's is that within a sphere whose radius is about 0.4 of its atom's shortest bond.", "The values with spin–orbit coupling rest on a further run, with no atom moved and the spins started along c. All the others leave it out.", "Nearly all the compounds of Ra from which the hull is built are copies of like elements' compounds, so a missing competing phase is likelier than usual.", "In our tests on five chlorides and bromides, the gap in r²SCAN with a U was up to 1.5 eV too narrow.", "With a U, an order of the d orbitals can distort a crystal far more than it really does."], "caution": "Some of these results are doubtful; see the notes after them.", "values": {"magnetic_order": "antiferromagnetic", "kind_of_order_is_decided_in_this_method": true, "net_moment_μB_per_formula_unit": 0.0, "site_moments_μB": {"Fe": [3.55, -3.55], "Br": [0.03, -0.03]}, "with_spin_orbit": {"sizes_of_spin_moments_μB": {"Fe": 3.55}}, "without_it_on_the_same_k_points": {"sizes_of_spin_moments_μB": {"Fe": 3.55}}, "list_of_orders": [{"order": "the ground state's order (spins opposed in all of the Fe–Fe pairs at 5.63 Å)", "energy_meV_per_magnetic_atom": -1.5}, {"order": "spins opposed in 1/4 of the Fe–Fe pairs at 5.63 Å", "energy_meV_per_magnetic_atom": -1.2}, {"order": "spins opposed in half of the Fe–Fe pairs at 5.63 Å", "energy_meV_per_magnetic_atom": -0.8}, {"order": "spins opposed in 3/4 of the Fe–Fe pairs at 5.63 Å", "energy_meV_per_magnetic_atom": -0.5}, {"order": "parallel spins", "energy_meV_per_magnetic_atom": 0}]}, "structure": {"cell": {"a": 10.365, "c": 8.754}, "sites": [["Ra", "4a", 0, 0, 0], ["Fe", "4b", 0, 0, 0.5], ["Br", "16g", 0.006, 0.1841, 0.3244]], "relaxed_in": "r²SCAN+U+rVV10 (U = 2.5 eV on Fe)", "starting_structure": "a guess, made by putting other elements into a known structure and scaling its cell"}, "ground_state": {"method": "r²SCAN+U+rVV10", "program": "dft", "energy_above_hull_meV_per_atom": 91}, "notes_on_the_results": {"notes": ["By their coarse meshes of k-points, the list's energies can be several meV off.", "The crystal's relaxation began in space group I4_1/amd with 12 atoms in the primitive cell, and didn't keep that symmetry.", "Spins are opposed in all of the Fe–Fe pairs at 5.63 Å. The spins form alternating (110) layers, 3.7 Å apart.", "This is the lowest state found from six collinear starts. The list's distances and energies, per Fe, are from rougher runs with fewer k-points, on the structure relaxed from parallel spins. With the full k-points, and relaxed only where that promised a gain, this state lies 1.5 meV per Fe below parallel spins. Relaxing this order promised next to no gain, so its structure is the one to which the parallel start relaxed. The list leaves out the state without moments, which lies at +4080.", "The electrons with a U may settle in several states, and this is the lowest that a search found in this cell. The orbitals with a U have less symmetry than the starting structure, and the atoms were free to follow. A run that starts from free atoms' orbitals, with high parallel spins, ends instead in another insulating state. Before DFT's relaxation, which may have begun from a structure that a learned potential had relaxed, that lies 7 meV per atom above the lowest state that a search of the orbitals finds."]}}